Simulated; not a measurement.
{"material": "amorphous Al₅₆Hf₄₄ oxynitride with 5% N", "family": "amorphous high-κ oxides", "design": {"base": "Al", "second": "Hf", "second_percent": 44, "third": null, "third_percent": 0, "fourth": null, "fourth_percent": 0, "nitrogen": 5}, "nominal_atomic_percent": {"Al": 20.91, "Hf": 16.43, "N": 3.13, "O": 59.53}, "method": "One cell of this glass, which learned potentials quenched from the melt and DFT then relaxed. One cell's values scatter about the glass's. Springs kept the hot anions from pairing. So fast a quench leaves more disorder than a real glass has, and the composition may really crystallise or unmix. VASP then calculated the cells in r²SCAN+rVV10 at one k-point, without spin. A cell counts as relaxed if no force is over 0.15 eV/Å. A learned potential proposes how the ions follow a strain or a field, and directions in which it slides are pinned. That can leave one cell's modulus a fifth too high. The moduli are Voigt's averages, an upper bound. Neighbours are counted within 1.32 times the cation's usual distance to its three nearest anions, and their means are over the cations. The mean bond length averages each kind of bond's median. The formation energy is from the elements' crystals and molecules, whose runs had their own cutoff and k-meshes, with no correction. The electrons' responses are plain r²SCAN's. The spectrum is of independent electrons on a finer mesh, with the empty bands raised by HSE06's shift. Tauc's line is fitted where α is 30,000 to 200,000 per cm, and no gap is given where it ends well below the cells' lowest transitions. The index is at 633 nm, from ε∞ in a finite field, with that spectrum's dispersion.", "check_against_measurements": {"summary": "Against measurements on dense films and bulk glasses of oxides and oxynitrides, this method's mean error, and its root-mean-square error in a change, were: density 1% low and 5% (45 cases); Young's modulus 18% low and 21% (29 cases); index 1% high and 3% (34 cases); dielectric constant κ 3% low and 37% (76 cases); Tauc gap 13% low and 23% (31 cases, and 1 with no value). Over amorphous materials of all sorts, they were 1% high and 2% for 50 bond lengths, and 1% high and 13% for 53 coordination numbers. No formation energy or thermal conductivity was compared.", "properties": {"density": {"bar": "met", "least_change_taken_as_resolved": "12%"}, "Young's modulus": {"bar": "missed, with an error in a change of 21% (23% among films), against a bar of 11% and 64% for predicting no change", "least_change_taken_as_resolved": "26%"}, "refractive index": {"bar": "missed, with an error in a change of 4.1% among films, against a bar of 3.5% and 19% for predicting no change", "least_change_taken_as_resolved": "7%"}, "dielectric constant κ": {"bar": "missed, with an error in a change of 37% (45% among films), against a bar of 15% and 90% for predicting no change", "least_change_taken_as_resolved": "57%"}, "Tauc gap": {"bar": "missed, with an error in a change of 23%, against a bar of 9% and 39% for predicting no change", "least_change_taken_as_resolved": "26%"}, "mean bond length": {"bar": "missed, with an error in a change of 2.7% among films, against a bar of 2% and 22% for predicting no change", "least_change_taken_as_resolved": "4%"}, "mean coordination number": {"bar": "missed, with an error in a change of 13% (15% among films), against a bar of 10% and 69% for predicting no change", "least_change_taken_as_resolved": "17%"}}}, "atoms_in_the_cell": {"Al": 20, "Hf": 17, "N": 4, "O": 58}, "density_g_per_cm3": 6.637, "youngs_modulus_gpa": 150.507, "mean_coordination": 5.27, "mean_bond_length_angstrom": 1.977, "formation_energy_ev_per_atom": -3.317, "bulk_modulus_gpa": 136.297, "shear_modulus_gpa": 57.186, "failures": [], "structure_from_the_learned_potential": {"cubic_cell_side_angstrom": 10.466, "positions_angstrom": {"Al": [[1.657, 6.018, 4.919], [5.446, 4.789, 6.957], [0.353, 8.018, 3.523], [6.226, 2.926, 3.551], [6.683, 1.82, 6.041], [5.962, 0.193, 2.577], [1.361, 4.891, 0.381], [1.789, 8.307, 9.684], [4.305, 10.165, 8.569], [1.637, 0.782, 9.059], [5.979, 9.566, 4.883], [3.393, 2.757, 1.859], [8.095, 8.291, 2.793], [2.965, 7.13, 1.988], [4.41, 5.198, 3.848], [3.969, 9.842, 0.927], [9.712, 1.272, 9.644], [4.29, 7.758, 6.405], [6.884, 6.641, 5.035], [3.437, 2.894, 5.073]], "Hf": [[4.825, 2.634, 9.144], [9.35, 1.079, 5.084], [5.621, 5.005, 1.045], [9.488, 6.196, 6.711], [3.218, 5.885, 8.96], [8.874, 5.308, 3.209], [9.376, 7.043, 0.106], [7.993, 3.419, 8.208], [7.242, 10.07, 10.212], [10.108, 10.139, 1.619], [0.685, 3.077, 3.377], [6.752, 6.764, 8.908], [1.512, 8.803, 6.552], [8.211, 9.322, 7.203], [8.003, 2.756, 1.127], [1.015, 3.492, 7.285], [2.751, 10.425, 3.464]], "N": [[2.379, 6.538, 0.326], [8.948, 7.183, 8.546], [6.891, 10.452, 6.151], [8.547, 0.848, 0.82]], "O": [[2.066, 10.126, 5.246], [5.7, 0.703, 9.193], [9.622, 7.051, 2.491], [3.314, 1.23, 8.875], [9.042, 2.895, 9.832], [6.956, 9.517, 3.399], [3.557, 8.791, 2.221], [6.056, 2.903, 7.399], [2.783, 7.319, 5.688], [7.906, 7.604, 6.15], [1.361, 9.656, 8.413], [2.064, 7.336, 8.2], [10.164, 5.32, 0.472], [0.171, 2.577, 5.378], [5.696, 9.865, 1.049], [8.343, 5.391, 5.146], [7.279, 6.822, 3.327], [9.435, 3.479, 2.341], [6.339, 1.823, 2.148], [0.991, 5.376, 6.471], [1.814, 6.911, 3.305], [3.438, 9.224, 9.879], [5.198, 2.547, 5.04], [3.459, 0.955, 1.55], [1.776, 4.389, 9.143], [5.517, 7.908, 5.175], [7.072, 4.267, 2.478], [4.184, 3.541, 0.388], [0.332, 8.543, 0.247], [6.585, 3.467, 10.107], [8.378, 2.062, 6.835], [9.907, 9.955, 6.274], [8.699, 0.034, 8.829], [2.64, 2.114, 3.64], [9.426, 9.268, 3.468], [4.676, 3.714, 2.841], [5.033, 6.157, 10.0], [1.833, 3.659, 1.659], [4.899, 6.551, 7.52], [1.236, 9.395, 2.669], [4.771, 0.055, 3.924], [7.605, 2.144, 4.451], [6.603, 8.745, 8.736], [0.437, 1.828, 8.342], [7.054, 5.203, 7.648], [2.635, 2.686, 6.553], [2.973, 4.655, 4.662], [0.268, 7.507, 5.331], [0.715, 0.756, 0.137], [5.604, 5.282, 5.189], [4.462, 6.173, 2.393], [0.291, 4.963, 3.958], [7.398, 6.133, 0.288], [3.939, 9.311, 7.116], [9.574, 4.407, 7.644], [8.283, 8.707, 1.016], [10.345, 1.193, 3.201], [4.185, 4.244, 8.087]]}}, "structure_relaxed_by_dft": {"cubic_cell_side_angstrom": 10.448, "positions_angstrom": {"Al": [[1.652, 6.005, 4.913], [5.447, 4.762, 6.934], [0.347, 8.009, 3.529], [6.225, 2.931, 3.546], [6.684, 1.809, 6.028], [5.944, 0.202, 2.573], [1.352, 4.889, 0.388], [1.791, 8.281, 9.673], [4.308, 10.153, 8.545], [1.637, 0.783, 9.061], [5.965, 9.54, 4.867], [3.385, 2.768, 1.853], [8.072, 8.271, 2.784], [2.95, 7.13, 1.982], [4.393, 5.192, 3.832], [3.951, 9.845, 0.914], [9.697, 1.263, 9.643], [4.276, 7.74, 6.383], [6.865, 6.616, 5.021], [3.436, 2.874, 5.071]], "Hf": [[4.811, 2.636, 9.126], [9.342, 1.063, 5.073], [5.617, 5.007, 1.034], [9.467, 6.164, 6.695], [3.209, 5.876, 8.934], [8.869, 5.299, 3.192], [9.355, 7.029, 0.103], [7.983, 3.401, 8.198], [7.224, 10.053, 10.193], [10.078, 10.109, 1.615], [0.691, 3.079, 3.387], [6.72, 6.752, 8.868], [1.497, 8.794, 6.555], [8.216, 9.291, 7.2], [7.995, 2.761, 1.124], [1.016, 3.473, 7.272], [2.741, 10.417, 3.454]], "N": [[2.356, 6.544, 0.315], [8.947, 7.19, 8.518], [6.908, 10.418, 6.126], [8.526, 0.846, 0.82]], "O": [[2.085, 10.106, 5.244], [5.705, 0.713, 9.16], [9.605, 7.051, 2.485], [3.312, 1.228, 8.867], [9.03, 2.886, 9.82], [6.932, 9.493, 3.378], [3.536, 8.792, 2.209], [6.045, 2.898, 7.373], [2.771, 7.298, 5.672], [7.846, 7.565, 6.176], [1.348, 9.643, 8.415], [2.074, 7.337, 8.168], [10.129, 5.298, 0.497], [0.18, 2.577, 5.38], [5.676, 9.868, 1.042], [8.325, 5.376, 5.131], [7.267, 6.799, 3.315], [9.424, 3.461, 2.354], [6.339, 1.828, 2.146], [1.006, 5.353, 6.469], [1.805, 6.9, 3.3], [3.441, 9.207, 9.851], [5.197, 2.537, 5.025], [3.455, 0.975, 1.545], [1.769, 4.381, 9.135], [5.495, 7.882, 5.14], [7.062, 4.273, 2.471], [4.161, 3.553, 0.378], [0.327, 8.531, 0.244], [6.568, 3.471, 10.088], [8.372, 2.044, 6.829], [9.915, 9.926, 6.271], [8.701, 0.018, 8.82], [2.638, 2.115, 3.633], [9.394, 9.254, 3.483], [4.672, 3.712, 2.825], [5.018, 6.162, 9.978], [1.829, 3.671, 1.669], [4.903, 6.538, 7.497], [1.222, 9.378, 2.675], [4.757, 0.055, 3.924], [7.607, 2.148, 4.442], [6.59, 8.734, 8.717], [0.435, 1.823, 8.343], [7.051, 5.181, 7.632], [2.647, 2.662, 6.555], [2.96, 4.63, 4.645], [0.256, 7.482, 5.328], [0.721, 0.759, 0.16], [5.592, 5.261, 5.171], [4.441, 6.168, 2.378], [0.286, 4.965, 3.965], [7.387, 6.133, 0.271], [3.944, 9.296, 7.095], [9.558, 4.386, 7.63], [8.26, 8.69, 1.012], [10.344, 1.189, 3.212], [4.184, 4.247, 8.069]]}}, "run_times": ["melt and quench on the learned potential PET-MAD-S 1.6 (with VASP's single points, to correct its pressure), 5 runs (99 to 102 atoms): 5,836 to 6,720 s each on 4 vCPUs (AMD EPYC).", "r²SCAN+rVV10 relaxation in VASP, 6 runs (99 to 102 atoms): 244 to 546 s each on 16 vCPUs (AMD EPYC, Intel Xeon).", "r²SCAN response to a field in VASP, 4 runs (99 to 102 atoms): 622 to 1,605 s each on 16 vCPUs (AMD EPYC, Intel Xeon).", "r²SCAN+rVV10 force constants in VASP, 4 runs (99 to 102 atoms): 482 to 753 s each on 16 vCPUs (AMD EPYC).", "r²SCAN+rVV10 elastic constants in VASP, 6 runs (99 to 102 atoms): 681 to 1,346 s each on 16 vCPUs (AMD EPYC, Intel Xeon).", "HSE06 levels in VASP, 4 runs (99 to 102 atoms): 141 to 233 s each on 16 vCPUs (AMD EPYC, Intel Xeon).", "r²SCAN optical spectrum in VASP, 4 runs (99 to 102 atoms): 379 to 750 s each on 16 vCPUs (AMD EPYC, Intel Xeon).", "melt and quench on the learned potential PET-MAD-S 1.6 (102 atoms): 3,575 s on 4 vCPUs (Intel Xeon)."]}